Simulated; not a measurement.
{"material": "amorphous Ta₆₆Nb₂₀Si₇Zr₇ oxide", "family": "amorphous high-κ oxides", "design": {"base": "Ta", "second": "Zr", "second_percent": 7, "third": "Nb", "third_percent": 20, "fourth": "Si", "fourth_percent": 7, "nitrogen": 0}, "nominal_atomic_percent": {"Nb": 5.83, "O": 70.85, "Si": 2.04, "Ta": 19.24, "Zr": 2.04}, "method": "One cell of this glass, which learned potentials quenched from the melt and DFT then relaxed. One cell's values scatter about the glass's. Springs kept the hot anions from pairing. So fast a quench leaves more disorder than a real glass has, and the composition may really crystallise or unmix. VASP then calculated the cells in r²SCAN+rVV10 at one k-point, without spin. A cell counts as relaxed if no force is over 0.15 eV/Å. A learned potential proposes how the ions follow a strain or a field, and directions in which it slides are pinned. That can leave one cell's modulus a fifth too high. The moduli are Voigt's averages, an upper bound. Neighbours are counted within 1.32 times the cation's usual distance to its three nearest anions, and their means are over the cations. The mean bond length averages each kind of bond's median. The formation energy is from the elements' crystals and molecules, whose runs had their own cutoff and k-meshes, with no correction. The electrons' responses are plain r²SCAN's. The spectrum is of independent electrons on a finer mesh, with the empty bands raised by HSE06's shift. Tauc's line is fitted where α is 30,000 to 200,000 per cm, and no gap is given where it ends well below the cells' lowest transitions. The index is at 633 nm, from ε∞ in a finite field, with that spectrum's dispersion.", "check_against_measurements": {"summary": "Against measurements on dense films and bulk glasses of oxides and oxynitrides, this method's mean error, and its root-mean-square error in a change, were: density 1% low and 5% (45 cases); Young's modulus 18% low and 21% (29 cases); index 1% high and 3% (34 cases); dielectric constant κ 3% low and 37% (76 cases); Tauc gap 13% low and 23% (31 cases, and 1 with no value). Over amorphous materials of all sorts, they were 1% high and 2% for 50 bond lengths, and 1% high and 13% for 53 coordination numbers. No formation energy or thermal conductivity was compared.", "properties": {"density": {"bar": "met", "least_change_taken_as_resolved": "12%"}, "Young's modulus": {"bar": "missed, with an error in a change of 21% (23% among films), against a bar of 11% and 64% for predicting no change", "least_change_taken_as_resolved": "26%"}, "refractive index": {"bar": "missed, with an error in a change of 4.1% among films, against a bar of 3.5% and 19% for predicting no change", "least_change_taken_as_resolved": "7%"}, "dielectric constant κ": {"bar": "missed, with an error in a change of 37% (45% among films), against a bar of 15% and 90% for predicting no change", "least_change_taken_as_resolved": "57%"}, "Tauc gap": {"bar": "missed, with an error in a change of 23%, against a bar of 9% and 39% for predicting no change", "least_change_taken_as_resolved": "26%"}, "mean bond length": {"bar": "missed, with an error in a change of 2.7% among films, against a bar of 2% and 22% for predicting no change", "least_change_taken_as_resolved": "4%"}, "mean coordination number": {"bar": "missed, with an error in a change of 13% (15% among films), against a bar of 10% and 69% for predicting no change", "least_change_taken_as_resolved": "17%"}}}, "atoms_in_the_cell": {"Nb": 6, "O": 73, "Si": 2, "Ta": 20, "Zr": 2}, "density_g_per_cm3": 6.213, "youngs_modulus_gpa": 92.419, "mean_coordination": 5.467, "mean_bond_length_angstrom": 1.942, "formation_energy_ev_per_atom": -3.014, "static_dielectric_constant": 21.486, "refractive_index": 2.076, "tauc_gap_ev": 4.246, "bulk_modulus_gpa": 60.804, "shear_modulus_gpa": 37.066, "electronic_dielectric_constant": 4.121, "hse06_gap_between_levels_at_gamma_ev": 4.43, "failures": [], "structure_from_the_learned_potential": {"cubic_cell_side_angstrom": 11.459, "positions_angstrom": {"Nb": [[7.473, 2.756, 5.963], [1.11, 1.368, 10.962], [2.827, 10.032, 3.549], [10.869, 10.555, 2.088], [9.093, 1.227, 10.551], [9.215, 9.002, 9.271]], "O": [[1.417, 4.815, 9.876], [10.128, 9.923, 7.821], [9.074, 3.844, 11.129], [7.898, 6.149, 1.664], [3.14, 7.372, 7.239], [5.81, 2.094, 4.916], [8.203, 1.017, 0.717], [1.783, 7.685, 10.531], [6.821, 4.483, 5.549], [6.701, 5.366, 10.946], [8.24, 8.206, 10.925], [10.319, 0.887, 2.819], [4.739, 2.645, 10.447], [6.076, 3.474, 1.187], [11.41, 0.435, 0.64], [7.071, 0.104, 3.292], [5.101, 7.529, 4.23], [0.847, 0.097, 9.593], [3.08, 9.113, 5.162], [1.874, 0.564, 7.103], [8.889, 3.204, 7.072], [1.104, 3.485, 7.302], [4.215, 4.585, 5.056], [5.359, 9.158, 7.114], [10.511, 7.835, 5.985], [11.408, 10.763, 5.838], [7.38, 9.504, 8.596], [6.904, 8.787, 2.105], [3.109, 3.942, 0.667], [9.075, 9.987, 1.409], [5.614, 10.982, 5.363], [0.66, 3.292, 0.228], [2.734, 1.34, 0.466], [10.732, 2.202, 10.073], [9.202, 7.328, 8.303], [0.764, 6.881, 8.102], [10.726, 8.506, 10.266], [2.371, 4.391, 3.315], [8.531, 2.245, 4.562], [10.595, 5.127, 6.052], [1.292, 9.535, 8.017], [1.091, 10.523, 3.156], [11.325, 3.809, 2.57], [5.954, 10.22, 11.244], [4.171, 5.646, 10.279], [9.264, 10.942, 10.06], [6.266, 3.524, 7.762], [8.202, 10.064, 5.957], [8.66, 3.539, 2.32], [7.133, 1.078, 7.041], [3.114, 8.416, 2.423], [5.799, 7.63, 9.928], [10.231, 7.549, 1.606], [7.69, 1.826, 9.583], [10.764, 1.409, 7.526], [10.753, 5.953, 11.058], [1.23, 6.227, 1.353], [2.726, 2.581, 5.335], [0.441, 9.334, 1.045], [5.502, 6.507, 6.793], [4.381, 1.736, 7.414], [5.121, 6.994, 0.954], [2.325, 2.342, 9.368], [5.338, 0.886, 1.615], [3.44, 0.276, 3.98], [3.738, 9.21, 9.337], [5.629, 11.246, 8.625], [4.827, 10.076, 2.785], [3.678, 4.235, 7.955], [4.145, 2.611, 3.005], [11.006, 2.705, 4.986], [10.485, 4.686, 8.537], [10.106, 9.656, 3.727]], "Si": [[3.389, 3.481, 4.184], [5.467, 6.39, 10.905]], "Ta": [[10.792, 3.287, 6.741], [10.007, 2.615, 3.33], [4.455, 2.444, 0.946], [7.712, 4.419, 0.889], [5.33, 0.738, 3.779], [10.879, 4.273, 10.33], [8.477, 7.945, 1.248], [5.242, 4.712, 6.634], [3.095, 4.129, 9.823], [1.429, 4.446, 1.693], [4.997, 8.178, 2.468], [0.233, 11.272, 7.767], [4.431, 8.0, 6.061], [2.207, 8.186, 8.738], [10.026, 9.591, 5.573], [0.273, 7.617, 0.238], [5.611, 9.489, 9.597], [6.66, 10.721, 6.858], [2.609, 2.244, 7.23], [10.621, 6.461, 7.368]], "Zr": [[5.796, 1.849, 8.828], [7.09, 10.947, 1.454]]}}, "structure_relaxed_by_dft": {"cubic_cell_side_angstrom": 11.427, "positions_angstrom": {"Nb": [[7.435, 2.748, 5.941], [1.119, 1.357, 10.92], [2.808, 9.982, 3.533], [10.83, 10.53, 2.074], [9.096, 1.233, 10.535], [9.184, 8.965, 9.253]], "O": [[1.406, 4.797, 9.845], [10.093, 9.887, 7.785], [9.07, 3.797, 11.099], [7.877, 6.13, 1.665], [3.149, 7.319, 7.227], [5.778, 2.102, 4.916], [8.205, 1.033, 0.731], [1.792, 7.636, 10.501], [6.798, 4.477, 5.519], [6.716, 5.346, 10.884], [8.207, 8.179, 10.9], [10.299, 0.877, 2.801], [4.708, 2.658, 10.415], [6.068, 3.458, 1.178], [11.344, 0.451, 0.613], [7.05, 0.112, 3.298], [5.107, 7.489, 4.219], [0.845, 0.073, 9.564], [3.075, 9.083, 5.156], [1.878, 0.544, 7.079], [8.857, 3.185, 7.053], [1.111, 3.488, 7.286], [4.206, 4.591, 5.058], [5.323, 9.141, 7.122], [10.491, 7.815, 5.941], [11.368, 10.754, 5.798], [7.35, 9.497, 8.578], [6.901, 8.778, 2.131], [3.105, 3.945, 0.67], [9.051, 9.969, 1.38], [5.566, 10.962, 5.354], [0.683, 3.275, 0.243], [2.744, 1.327, 0.47], [10.741, 2.208, 10.024], [9.151, 7.307, 8.263], [0.751, 6.85, 8.068], [10.696, 8.464, 10.225], [2.359, 4.395, 3.314], [8.498, 2.214, 4.547], [10.534, 5.106, 6.004], [1.293, 9.499, 7.958], [1.069, 10.484, 3.139], [11.289, 3.813, 2.573], [5.921, 10.174, 11.241], [4.166, 5.633, 10.254], [9.25, 10.917, 10.028], [6.263, 3.526, 7.749], [8.157, 10.03, 5.935], [8.641, 3.555, 2.334], [7.103, 1.079, 7.041], [3.104, 8.384, 2.41], [5.798, 7.602, 9.863], [10.222, 7.551, 1.621], [7.676, 1.816, 9.573], [10.727, 1.407, 7.522], [10.722, 5.934, 11.056], [1.244, 6.245, 1.383], [2.716, 2.566, 5.31], [0.464, 9.338, 0.995], [5.539, 6.509, 6.797], [4.378, 1.757, 7.388], [5.139, 6.97, 0.938], [2.312, 2.322, 9.345], [5.324, 0.881, 1.61], [3.407, 0.274, 3.944], [3.702, 9.188, 9.329], [5.591, 11.226, 8.615], [4.81, 10.047, 2.784], [3.668, 4.225, 7.944], [4.131, 2.616, 2.995], [10.988, 2.678, 4.981], [10.442, 4.68, 8.501], [10.062, 9.625, 3.694]], "Si": [[3.382, 3.488, 4.181], [5.48, 6.374, 10.856]], "Ta": [[10.758, 3.279, 6.738], [9.977, 2.603, 3.335], [4.429, 2.441, 0.957], [7.702, 4.401, 0.88], [5.296, 0.734, 3.775], [10.87, 4.265, 10.293], [8.46, 7.927, 1.261], [5.237, 4.718, 6.637], [3.101, 4.111, 9.813], [1.417, 4.449, 1.696], [5.001, 8.147, 2.46], [0.22, 11.221, 7.738], [4.426, 7.971, 6.041], [2.187, 8.139, 8.701], [9.985, 9.567, 5.55], [0.293, 7.599, 0.254], [5.574, 9.466, 9.578], [6.627, 10.688, 6.85], [2.597, 2.229, 7.208], [10.57, 6.441, 7.324]], "Zr": [[5.789, 1.847, 8.81], [7.073, 10.927, 1.461]]}}, "run_times": ["melt and quench on the learned potential PET-MAD-S 1.6 (with VASP's single points, to correct its pressure), 6 runs (96 to 103 atoms): 6,066 to 8,705 s each on 4 vCPUs (AMD EPYC).", "r²SCAN+rVV10 relaxation in VASP, 6 runs (96 to 103 atoms): 349 to 2,021 s each on 16 vCPUs (AMD EPYC, Intel Xeon).", "r²SCAN response to a field in VASP, 4 runs (96 to 103 atoms): 1,485 to 3,890 s each on 16 vCPUs (AMD EPYC, Intel Xeon).", "r²SCAN response to a field in VASP (again, by damped steps, as the Born charges had missed their sum rule), 2 runs (103 atoms): 2,934 to 4,761 s each on 16 vCPUs (AMD EPYC).", "r²SCAN+rVV10 force constants in VASP, 4 runs (96 to 103 atoms): 326 to 1,117 s each on 16 vCPUs (AMD EPYC, Intel Xeon).", "r²SCAN+rVV10 elastic constants in VASP, 6 runs (96 to 103 atoms): 534 to 2,437 s each on 16 vCPUs (AMD EPYC, Intel Xeon).", "HSE06 levels in VASP, 4 runs (96 to 103 atoms): 254 to 426 s each on 16 vCPUs (AMD EPYC, Intel Xeon).", "r²SCAN optical spectrum in VASP, 4 runs (96 to 103 atoms): 497 to 1,104 s each on 16 vCPUs (AMD EPYC, Intel Xeon)."]}